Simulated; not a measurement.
{"fragment": "Cu(acac)2", "formula": "CuC10H14O4", "covered_by": "acac*, 3 in the cell, or 1.6 a nm²", "abbreviations": {"acac": "acetylacetonate, C5H7O2"}, "face": "θ-CuAl₂(001)", "about": "Part of a network of reactions for the thermal atomic layer deposition of CuAl2 on itself. The slab was cut from the crystal at rev-vdW-DF2's lattice (a = 6.044, c = 4.870 Å), and is 7.1 Å thick, with its lowest 55% of atoms held and Al outermost. In rev-vdW-DF2 it had the lowest surface energy of 29 endings of 9 low-index faces that aren't polar, each in its smallest cell, at chemical potentials midway between those of the film's equilibria with its two neighbouring solids. In rev-vdW-DF2's tests of this slab with Cl, CO and an adatom, a finer k-mesh than the energies' moved an energy of adsorption by up to 0.07 eV (5.8%), a wider cell (where the site was the same) by 0.02 eV (1.8%), and more held layers by 0.10 eV (8.0%), where the percentages are of those energies' mean size. The film is taken to be this form of the crystal, though it may grow in another, or be amorphous.", "method": "Plane-wave PAW DFT in our DFT code. rev-vdW-DF2 made the structures and vibrations, from starts that learned potentials proposed, and r²SCAN+rVV10, optB88-vdW and RPBE are single points on those structures. optB88-vdW is close kin to rev-vdW-DF2, so their agreement shows little. RPBE has no dispersion, so it binds large fragments too weakly, to the slab and to each other. A star marks what is adsorbed. Energies are electronic, with no zero-point energy unless they say so. PET-MAD ran with D3 dispersion. The slab is Al80Cu30, with its lowest 60 atoms held, in a cell of 1.83 nm² by 27.5 Å, with a dipole correction. Its k-mesh is 2×2 shifted for structures and 3×3 for energies, which are extrapolated from a Gaussian smearing of 0.2 eV. Each energy had a search for lower electronic states. rev-vdW-DF2's also tested for a magnet, and the other methods have spin only where it found one. In a bond or a structure the slab's atoms are marked (s) and the layer's (l), and z is from the slab's highest atom under the layer alone. Atoms count as bonded within 1.22 times the sum of their covalent radii plus 0.1 Å, and hollows of different stacking aren't told apart. Wavenumbers are with the slab held still, so by the reduced mass the stretch of a bond to one of its atoms is too low, by up to about half where that atom is much the lighter. The layer is held still too, so the stretch of a heavy atom's bond to one of its light atoms can be several times too low. The layer's copies are spectators, and whatever the equation names is added to them. Every structure has that same count, which stay whole on the slab but are arranged anew, and its energy is taken against the layer alone, as its own search arranged it, which needn't be the lowest way. What is added can squeeze the spectators into the rest of a small cell, which can cost more than on a wide face at this coverage. Only a metal atom that is added, bare or in a complex, may bond to spectators, and not if one of its ligands is their like. Any other bond to one counts as another species, and so as another step. Whether such a layer would form, or last at a process's temperature, isn't tested here.", "the_layer_alone_in_rev-vdW-DF2": {"copies_by_their_bonds": {"C to 1 Al; O to 2 Al (×2)": 2, "C to 1 Al; O to 1 Al; O to 2 Al": 1}, "it_rebuilds_the_face": "It moves atoms of the slab by up to about 0.9 Å."}, "known_errors": ["Against 9 binding energies of H, O and small molecules on Ru, Rh and Ir, derived from measurements, the mean absolute error was 0.33 eV (29% of the mean size) in rev-vdW-DF2, 0.49 (43%) in r²SCAN+rVV10, 0.33 (29%) in optB88-vdW and 0.29 (25%) in RPBE. In rev-vdW-DF2, all of them were too strong. RPBE's error is mostly that of NH₃ and two alkanes, which it binds too weakly or not at all. In rev-vdW-DF2, 7 differences between them of over 0.2 eV (0.61 on average) were 25% off, and 100% had the right sign. So rev-vdW-DF2 missed our pass mark (0.2 eV and 25%, with differences under 50% off and 85% right in sign). Trends between faces are barely tested. No measured case had a halogen, a precursor or a large ligand, or was on Mo or a compound.", "In all 26 whole reactions that were checked against tabulated enthalpies (of metal halides, carbonyls and RuO₄), all four methods put the way from the gaseous precursor to the film too far uphill, by a mean 1.6 to 1.9 eV a molecule (47% to 57% of the mean size). Their spread doesn't show this error, and how it's shared among the steps is unknown.", "That check is of clean faces. Among spectators only two values were checked, water's binding among O on Ru and CO's barrier to burning among O on Rh (with 0.44 of a layer, against the measured 0.5), and the mean absolute error was 0.18 eV (20% of the mean size) in rev-vdW-DF2, 0.33 (37%) in r²SCAN+rVV10, 0.18 (21%) in optB88-vdW and 0.27 (30%) in RPBE. These are too few for a pass.", "A lower arrangement may exist. A fragment that is no step's reactant has seldom had such a start.", "Of 161 random states and tops on covered faces, a search twice as long from another seed found one lower by over 0.1 eV for 29 (18%), by 1.12 eV at most, and only a higher one for 25. It found one for 1 of the 2 that had none.", "In 14 random cases with no spin in the narrower cells, VASP's r²SCAN+rVV10 gave the saddles' heights over their two ends within 0.008 eV of this program's on average (1.0% of their mean size), and 0.04 eV at worst."], "search": "The learned potential PET-MAD relaxed 56 starts, and then 48 changes to the lowest. The starts brought the free molecule down onto the layer or into a hole in it, or took its poses from the clean face, so a lower form may lie behind a barrier. One more had DFT's state on the clean face, held while the spectators settled. Some were set aside, as it broke up (9 starts); a spectator broke up (2 starts). Another learned potential relaxed the lowest again. DFT relaxed 6 of the proposed structures. The given state is from one that was taken from the path of a step.", "reaction": "Cu(acac)2(g) → Cu(acac)2*", "its_energy_eV": {"covered": {"rev-vdW-DF2": -4.1, "r²SCAN+rVV10": -4.18, "optB88-vdW": -4.52, "RPBE": -0.71, "range": "3.81 eV, 113% of their mean size (0.42 eV without RPBE)", "signs": "agree"}, "clean": {"rev-vdW-DF2": -4.62, "r²SCAN+rVV10": -4.73, "optB88-vdW": -4.96, "RPBE": -2.21}}, "rise_from_the_clean_face_eV": {"rev-vdW-DF2": 0.52, "r²SCAN+rVV10": 0.55, "optB88-vdW": 0.43, "RPBE": 1.5, "range": "1.07 eV, 143% of their mean size (0.12 eV without RPBE)", "signs": "agree"}, "entrance": "PET-MAD pressed the molecule through the layer onto the slab and lifted it off in several ways, and DFT relaxed only the highest point of the lowest one or two, with the height of its centre held and springs that keep its bonds from stretching far, which can raise it. A point whose layer then moved by over 0.8 Å is passed over, so the easiest way in may be lower. It lay 4.2 Å from the slab, and at -0.28 eV against the free molecule in rev-vdW-DF2. So no clear barrier over the gas was seen, but the potential may hide one further in. The layer moved by up to 0.7 Å in that relaxation, so a point further in may lie higher.", "in_rev-vdW-DF2": {"bonded": "Cu to 4 Al and 1 Cu; C to 2 Al; O to 2 Al; C to 1 Al; O to 1 Al (×2)", "bonded_on_the_clean_face": "Cu to 4 Al and 1 Cu; O to 1 Al (×3); C to 1 Al; O to 2 Al", "bonds_to_the_slab_Å": {"Cu1–Cu(s)": [2.38], "Cu1–Al(s)": [2.51, 2.61, 2.63, 2.81], "C6–Al(s)": [2.07, 2.42], "O7–Al(s)": [1.81, 1.9], "C8–Al(s)": [2.15], "O21–Al(s)": [1.87], "O29–Al(s)": [1.84]}, "own_bonds_Å": {"C2–C6": 1.52, "C6–O7": 1.52, "C6–C8": 1.54, "C8–C10": 1.45, "C10–C11": 1.5, "Cu1–O15": 1.96, "C10–O15": 1.27, "C16–C20": 1.49, "Cu1–O21": 2.19, "C20–O21": 1.31, "C20–C22": 1.4, "C22–C24": 1.4, "C24–C25": 1.5, "C24–O29": 1.3}, "bader_charge_e": -3.53, "bader_charges_e": {"Cu1": -0.03, "C2": 0.03, "C6": -0.2, "O7": -1.43, "C8": -0.46, "C10": 0.8, "C11": -0.01, "O15": -1.14, "C16": 0.02, "C20": 0.66, "O21": -1.34, "C22": -0.03, "C24": 0.72, "C25": 0.01, "O29": -1.34}, "work_function_eV": {"the_layer_alone": 3.51, "with_it": 3.08}, "to_the_nearest_spectators_Å": ["H18–H(l) 2.36", "H9–O(l) 2.51", "Cu1–O(l) 3.22"], "structure_Å": "Cu1 0.00 0.00 0.51; C2 -1.99 3.65 2.29; H3 -2.83 3.71 3.01; H4 -1.70 4.68 2.02; H5 -1.14 3.16 2.79; C6 -2.42 2.86 1.06; O7 -1.20 2.80 0.16; C8 -2.77 1.39 1.33; H9 -3.86 1.28 1.45; C10 -2.07 0.62 2.33; C11 -2.84 0.10 3.51; H12 -3.39 0.91 4.01; H13 -2.17 -0.41 4.22; H14 -3.59 -0.63 3.15; O15 -0.84 0.28 2.26; C16 3.39 -1.54 2.86; H17 3.92 -2.17 2.13; H18 2.65 -2.19 3.35; H19 4.09 -1.17 3.61; C20 2.68 -0.43 2.15; O21 1.95 -0.80 1.12; C22 2.74 0.88 2.64; H23 3.30 1.01 3.56; C24 2.11 2.02 2.12; C25 2.19 3.34 2.82; H26 1.18 3.75 2.97; H27 2.73 4.06 2.17; H28 2.70 3.27 3.79; O29 1.46 2.03 1.00; Cu(s) 0.08 0.03 -1.86; Al(s) -1.88 1.21 -0.62; Al(s) 1.72 1.79 -0.81; Al(s) -1.18 -1.90 -0.84; Al(s) 1.97 -1.26 -0.69; Al(s) -3.87 3.69 -0.17; Al(s) -0.76 4.13 -0.98; H(l) 1.03 -3.83 2.82; O(l) -5.49 2.92 0.46; O(l) -2.71 -1.73 0.28"}, "doubts": ["Some of these results are doubtful; see the notes after them."], "notes_on_the_results": {"doubts": ["Cu(acac)2*, with the layer, moves an atom of the slab by about 0.96 Å, so it doesn't simply lie on the face as that was cut.", "In rev-vdW-DF2 1 of 6 starts of Cu(acac)2* didn't stay as they were. The lowest of those became Cu(acac)* + acac*, 0.69 eV below the given state, which may be short-lived.", "On PET-MAD 10 of 56 starts of Cu(acac)2* broke up, so it may split where it reaches the slab, as most of those starts put it in a ready hole in the layer. Its state is only the lowest that stayed whole.", "Cu(acac)2* on the clean face moves an atom of the slab by 0.89 Å, so it doesn't simply lie on the face as that was cut.", "On PET-MAD 29 of 64 starts of Cu(acac)2* on the clean face broke up, so it may split as it lands. Its state is only the lowest that stayed whole."]}, "run_times": ["a search for a fragment's layers with the learned potential PET-MAD (250 atoms): 6,349 s on 16 vCPUs (AMD EPYC).", "anneals by molecular dynamics, and relaxations with a learned potential, and not DFT (152 atoms): 134 s on one shared H100.", "relaxations with a learned potential, and not DFT, 2 runs (152 to 181 atoms): 2 to 4 s each on one shared H100.", "rev-vdW-DF2 relaxation of a slab in our DFT code, 11 runs (152 to 181 atoms): 220 to 2,039 s each on 16 vCPUs (AMD EPYC, Intel Xeon).", "rev-vdW-DF2 single point on a slab in our DFT code, with a search for lower electronic states, 5 runs (152 to 181 atoms): 79 to 564 s each on 16 vCPUs (AMD EPYC, Intel Xeon).", "a search for a fragment's poses with the learned potential PET-MAD (139 atoms): 1,261 s on 16 vCPUs (AMD EPYC).", "a search for a fragment's poses among spectators with the learned potential PET-MAD (181 atoms): 2,366 s on 16 vCPUs (Intel Xeon).", "a search for spectators' places around a held fragment with the learned potential PET-MAD (181 atoms): 815 s on 16 vCPUs (Intel Xeon).", "r²SCAN+rVV10 single point on a slab in our DFT code, with a search for lower electronic states, 3 runs (152 to 181 atoms): 210 to 304 s each on 16 vCPUs (AMD EPYC).", "optB88-vdW single point on a slab in our DFT code, with a search for lower electronic states, 3 runs (152 to 181 atoms): 109 to 164 s each on 16 vCPUs (AMD EPYC, Intel Xeon).", "RPBE single point on a slab in our DFT code, with a search for lower electronic states, 3 runs (152 to 181 atoms): 72 to 186 s each on 16 vCPUs (AMD EPYC, Intel Xeon).", "rev-vdW-DF2 force constants of an adsorbate by finite differences in our DFT code, 5 runs (181 atoms): 901 to 1,718 s each on 16 vCPUs (AMD EPYC, Intel Xeon).", "rev-vdW-DF2 relaxation with a molecule's height held in our DFT code, with the learned potential PET-MAD choosing the steps, 2 runs (181 atoms): 582 to 876 s each on 16 vCPUs (AMD EPYC).", "rev-vdW-DF2 single point on a slab in our DFT code, with a search for lower electronic states (181 atoms): 425 s on 32 vCPUs (Intel Xeon).", "r²SCAN+rVV10 single point on a slab in our DFT code, with a search for lower electronic states (181 atoms): 535 s on 32 vCPUs (Intel Xeon).", "optB88-vdW single point on a slab in our DFT code, with a search for lower electronic states (181 atoms): 564 s on 32 vCPUs (Intel Xeon).", "RPBE single point on a slab in our DFT code, with a search for lower electronic states (181 atoms): 224 s on 32 vCPUs (Intel Xeon)."]}